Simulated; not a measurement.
{"formula": "C12H11Cl2N5O2", "space_group": "P-1", "property": "refractive index and optical absorption", "method": {"name": "r²SCAN+rVV10 by independent particles, moved to HSE06's gap, without excitons, local fields, phonons or spin–orbit coupling", "program": "dft", "known_error": "In our tests on three crystals of molecules or rare-gas atoms the refractive index was 6 to 9% too high, partly because their relaxed cells are denser than the measured ones."}, "notes": ["Local fields, which are strong in a molecule or a molecular ion, would lower the index most along its bonds, and can halve the birefringence, though they hardly changed a carbonate's.", "The onsets rest on HSE06's gap, which is too narrow in such crystals, and leave out excitons, which lower a real edge and so take back much of that error, or reverse it. In our two tests, that gap lay 0.3 and 0.4 eV above the measured edge of absorption.", "Coordinates of k are in the reciprocal axes of the conventional cell.", "The remaining notes are on the crystal's structure and ground state.", "In a crystal of molecules, the gap in r²SCAN+rVV10 was typically 35 to 45% narrower than by G₀W₀ in our tests."], "structure": {"cell": {"a": 5.921, "b": 8.228, "c": 14.34, "alpha": 99.48, "beta": 101.34, "gamma": 93.6}, "sites": [["C", "2i", 0.0395, 0.1615, 0.3816], ["C", "2i", 0.0798, 0.909, 0.276], ["C", "2i", 0.1076, 0.1675, 0.6964], ["C", "2i", 0.1313, 0.8603, 0.9126], ["C", "2i", 0.1391, 0.6384, 0.1654], ["C", "2i", 0.1511, 0.9156, 0.5928], ["C", "2i", 0.1534, 0.0751, 0.3169], ["C", "2i", 0.2016, 0.8202, 0.2064], ["C", "2i", 0.2226, 0.0807, 0.6318], ["C", "2i", 0.3472, 0.115, 0.9083], ["C", "2i", 0.3978, 0.4069, 0.1646], ["C", "2i", 0.4391, 0.5371, 0.6882], ["H", "2i", 0.0394, 0.1169, 0.1254], ["H", "2i", 0.0278, 0.4049, 0.8221], ["H", "2i", 0.1528, 0.7291, 0.8952], ["H", "2i", 0.1294, 0.6181, 0.0876], ["H", "2i", 0.1691, 0.296, 0.7246], ["H", "2i", 0.1398, 0.8955, 0.9899], ["H", "2i", 0.3005, 0.1371, 0.2983], ["H", "2i", 0.3692, 0.1418, 0.6123], ["H", "2i", 0.3418, 0.3527, 0.0886], ["H", "2i", 0.3278, 0.5427, 0.6198], ["H", "2i", 0.3994, 0.8892, 0.8355], ["O", "2i", 0.2359, 0.2028, 0.9557], ["O", "2i", 0.4758, 0.8027, 0.121], ["N", "2i", 0.3162, 0.5415, 0.2073], ["N", "2i", 0.316, 0.9511, 0.8838], ["N", "2i", 0.3654, 0.9046, 0.183], ["N", "2i", 0.4191, 0.5796, 0.3021], ["N", "2i", 0.446, 0.647, 0.7707], ["Cl", "2i", 0.135, 0.3659, 0.4296], ["Cl", "2i", 0.2945, 0.8088, 0.5125]], "relaxed_in": "r²SCAN+rVV10", "starting_structure": "a measured one from the Crystallography Open Database"}, "values": {"refractive_index_at_long_wavelengths": 1.78, "electronic_permittivity": 3.15, "refractive_index_at_589_nm": 1.83, "refractive_index_at_589_nm_by_polarisation": {"at 44° from c": 1.6, "at 35° from b": 1.81, "at 46° from a": 2.06}, "birefringence_at_long_wavelengths": 0.384, "birefringence_at_589_nm": 0.462, "abbe_number": 17, "onset_of_direct_absorption_at_1_per_μm_eV": 3.96, "onset_above_band_gap_eV": 0.13, "onset_of_direct_absorption_at_10_per_μm_eV": 3.96, "direct_absorption_at_589_nm_per_μm": 0, "efficiency_of_an_ideal_solar_cell_0.5_μm_thick_by_direct_absorption_percent": 0.0}, "ground_state": {"method": "r²SCAN+rVV10", "program": "dft", "energy_above_hull_meV_per_atom": 351, "magnetic_order": "none"}, "notes_on_the_results": {"notes": ["Every transition is moved up by 0.82 eV, which makes the least direct gap 3.96 eV, as in HSE06. The band gap in HSE06 is 3.83 eV, and without phonons nothing is absorbed between the two.", "The transition across r²SCAN+rVV10's least direct gap, at the zone-boundary point k = (0, 0.5, −0.5), is allowed: its Kane energy 2|p|²/m is 1.73 eV, as a mean over polarisations.", "Some polarisation reaches 1 per μm at 3.96 eV, and at 4.59 eV all of them do, a spread of 0.63 eV. The first polarisation lies at 40° from a and the last at 42° from c, 82° apart. In between, the strongest absorption falls back to 0.00 per μm, at 4.18 eV.", "Up to 11 eV, the mean ε₂, smoothed by 0.1 eV, has 5 peaks, of which the lowest in energy and the most prominent are 3.9 at 4.0 eV, 2.5 at 4.4 eV, 2.7 at 5.8 eV and 2.7 at 7.6 eV.", "The remaining notes are on the crystal's structure and ground state.", "Its volume ends 6% smaller than in the measured structure from which it began. The calculation leaves out thermal and zero-point expansion."]}, "run_times": {"this_property": ["HSE06 single point with band energies (64 atoms, 12 k-points, bands at 4 k-points): 51 s on 32 vCPUs (Intel Xeon).", "r²SCAN+rVV10 single point with independent-particle optics (64 atoms, 30 k-points, 269 bands, k·p interpolation between the k-points): 1.8 min on 16 vCPUs (Intel Xeon).", "r²SCAN+rVV10 single point with independent-particle optics (64 atoms, 30 k-points, 1 k-point for the optics, 91 empty bands): 27 s on 16 vCPUs (AMD EPYC).", "Together these used 63 vCPU-minutes."]}}